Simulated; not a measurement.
{"formula": "LaMn4Sn6", "space_group": "I-42m", "property": "altermagnetism and spin splitting", "method": {"name": "r²SCAN", "program": "dft", "known_error": "Its classing of a given order agreed with a second analysis for all 137 antiferromagnets in our tests, so it is as sure as the calculated order and structure."}, "notes": ["The values leave out spin–orbit coupling.", "The remaining notes are on the crystal's structure and ground state.", "r²SCAN puts grey tin, the reference for Sn, about 0.1 eV per atom too far below white tin, the metal (against the real difference in Mehl et al., arXiv:2010.07168). So a metal's formation energy can be about 0.1 eV too high for each Sn atom, as our fit to measured intermetallics also finds, with a wide scatter. That changes its energy above the hull only where elemental Sn is a competing phase.", "r²SCAN can give a metal moments that are too large, or that the real one lacks, and can choose the wrong order.", "r²SCAN's large moments on Mn made several metals' volumes over 5% too large in our tests."], "caution": "The crystal's structure or ground state is in some doubt; see the notes after the results.", "structure": {"cell": {"a": 7.106, "c": 9.76}, "sites": [["La", "2a", 0, 0, 0], ["Mn", "8i", 0.1483, 0.1483, 0.4196], ["Sn", "4c", 0, 0.5, 0], ["Sn", "8i", 0.2017, 0.2017, 0.7024]], "relaxed_in": "r²SCAN", "starting_structure": "a guess, made by putting other elements into a known structure and scaling its cell"}, "values": {"is_altermagnet": false, "largest_spin_moment_within_a_sphere_μB": 3.39, "best_other_order_less_best_altermagnet_meV_per_magnetic_atom": -40}, "ground_state": {"method": "r²SCAN", "program": "dft", "energy_above_hull_meV_per_atom": 97, "magnetic_order": "antiferromagnetic"}, "notes_on_the_results": {"notes": ["In the calculated order, spins are parallel out to 2.98 Å, and opposed in half of the Mn–Mn pairs at 5.07 Å and in all at 5.24 Å. The real crystal's pattern can be another.", "It isn't an altermagnet, since a translation takes one spin's atoms to the other's, which makes the two spins' bands the same at every k-point. Of the orders that were searched, the best altermagnet lies 40 meV per Mn higher. That compares the best order of each sort on the structure and k-points of the search's rougher runs, and so leaves out what each gains by relaxing.", "The remaining notes are on the crystal's structure and ground state.", "In its magnetic order, a distortion strains the crystal by up to 0.4% and shifts atoms by up to 0.02 Å, which is averaged out in the structure that is given."]}}